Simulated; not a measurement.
{"formula": "C3H3O2N4I", "space_group": "P-1", "property": "refractive index and optical absorption", "method": {"name": "r²SCAN+rVV10 by independent particles, moved to HSE06's gap, without excitons, local fields, phonons or spin–orbit coupling", "program": "dft", "known_error": "In our tests on three crystals of molecules or rare-gas atoms the refractive index was 6 to 9% too high, partly because their relaxed cells are denser than the measured ones."}, "notes": ["Local fields, which are strong in a molecule or a molecular ion, would lower the index most along its bonds, and can halve the birefringence, though they hardly changed a carbonate's. If p, d or f levels of I form a band edge, spin–orbit coupling mixes them, which can brighten a weak or forbidden transition, though not one that parity forbids, and can shrink the spread between polarisations.", "The onsets rest on HSE06's gap, which is too narrow in such crystals, and leave out excitons, which lower a real edge and so take back much of that error, or reverse it. In our two tests, that gap lay 0.3 and 0.4 eV above the measured edge of absorption.", "Coordinates of k are in the reciprocal axes of the conventional cell.", "The remaining notes are on the crystal's structure and ground state.", "In a crystal of molecules, the gap in r²SCAN+rVV10 was typically 35 to 45% narrower than by G₀W₀ in our tests."], "caution": "Some of these results are doubtful; see the notes after them.", "values": {"refractive_index_at_long_wavelengths": 1.87, "electronic_permittivity": 3.5, "refractive_index_at_589_nm": 1.94, "refractive_index_at_589_nm_by_polarisation": {"nearly perpendicular to the bc plane": 1.58, "at 10° from c": 1.99, "at 11° from b": 2.2}, "birefringence_at_long_wavelengths": 0.536, "birefringence_at_589_nm": 0.617, "abbe_number": 14, "onset_of_direct_absorption_at_1_per_μm_eV": 3.06, "onset_above_band_gap_eV": 0.06, "onset_of_direct_absorption_at_10_per_μm_eV": 3.68, "direct_absorption_at_589_nm_per_μm": 0, "efficiency_of_an_ideal_solar_cell_0.5_μm_thick_by_direct_absorption_percent": 3.8}, "structure": {"cell": {"a": 6.818, "b": 7.135, "c": 7.844, "alpha": 70.89, "beta": 64.19, "gamma": 84.54}, "sites": [["C", "2i", 0.1853, 0.2748, 0.4248], ["C", "2i", 0.2441, 0.1472, 0.7389], ["C", "2i", 0.2685, 0.9533, 0.8417], ["H", "2i", 0.0144, 0.3106, 0.4867], ["H", "2i", 0.2173, 0.2106, 0.3079], ["H", "2i", 0.2914, 0.407, 0.3666], ["O", "2i", 0.2609, 0.9959, 0.1186], ["O", "2i", 0.3163, 0.702, 0.0846], ["N", "2i", 0.2278, 0.126, 0.5808], ["N", "2i", 0.2409, 0.9343, 0.5856], ["N", "2i", 0.2663, 0.8303, 0.7439], ["N", "2i", 0.2846, 0.8785, 0.0265], ["I", "2i", 0.2411, 0.4184, 0.78]], "relaxed_in": "r²SCAN+rVV10", "starting_structure": "a measured one from the Crystallography Open Database"}, "ground_state": {"method": "r²SCAN+rVV10", "program": "dft", "energy_above_hull_meV_per_atom": 571, "magnetic_order": "none"}, "notes_on_the_results": {"notes": ["Every transition is moved up by 0.82 eV, which makes the least direct gap 3.06 eV, as in HSE06. The band gap in HSE06 is 3.00 eV, and without phonons nothing is absorbed between the two.", "The transition across r²SCAN+rVV10's least direct gap, at the zone-boundary point k = (0, 0.5, 0), is weak: its Kane energy 2|p|²/m is 0.26 eV, as a mean over polarisations. The first transition at that point whose mean Kane energy is 1 eV or more lies 2.34 eV higher.", "Some polarisation reaches 1 per μm at 3.06 eV, and at 3.61 eV all of them do, a spread of 0.55 eV. The first polarisation lies at 30° from b and the last at 26° from c, 70° apart.", "Up to 10 eV, the mean ε₂, smoothed by 0.1 eV, has peaks of 1.8 at 3.9 eV, 4.6 at 5.4 eV, 3.0 at 7.6 eV and 2.8 at 9.2 eV.", "Sunlight (AM1.5G) offers 1.8 mA/cm² above the band gap of 3.00 eV, of which a film 500 nm thick on a mirror, with no reflection at its front, absorbs 1.5 by direct transitions. With only the radiative loss of a perfect absorber with that gap, a film's efficiency would be 3.8%.", "Spin–orbit coupling, which is left out, narrows the least direct gap by 0.09 eV, and may move the onsets by as much."]}, "run_times": {"this_property": ["HSE06 single point with band energies (26 atoms, 36 k-points, bands at 7 k-points): 44 s on 16 vCPUs (Intel Xeon).", "r²SCAN+rVV10 single point with independent-particle optics (26 atoms, 60 k-points, 137 bands, k·p interpolation between the k-points): 56 s on 16 vCPUs (Intel Xeon).", "r²SCAN+rVV10 single point with independent-particle optics (26 atoms, 60 k-points, 1 k-point for the optics, 36 empty bands): 16 s on 16 vCPUs (Intel Xeon).", "Together these used 31 vCPU-minutes."]}}